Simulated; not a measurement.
{"formula": "Sr3FeSbO7", "space_group": "I4mm", "property": "magnetocrystalline anisotropy and orbital moments", "method": {"name": "r²SCAN with spin–orbit coupling, in the projected form, by second variation", "program": "dft", "known_error": "On insulators with first-row d³ or high-spin d⁵ ions in our tests, it missed the measured anisotropy by up to 0.35 meV per magnetic atom. On eight of those in the DFT code, second variation missed by up to 0.13 meV, which was half of that crystal's measured value, and gave the wrong sign for one with a tiny anisotropy. r²SCAN has no unique form for spins that can tilt. On 60 random magnets with small cells, in the DFT code but with older PAW data and coarser k-meshes, the spin–orbit part in its multicollinear form, which we trust less, differed from the projected form's by a median of 21%, and had the other sign for 6. In the projected form, second variation came within 10% of self-consistent runs for 56 of the 58 of those that had both."}, "notes": ["In the calculated order, spins are opposed in all of the Fe–Fe pairs at 3.94 Å and in none at 5.58 Å. The real crystal's pattern can be another.", "The anisotropy is for 0 K, and includes the dipolar energy. We haven't tested the orbital moments against measurements.", "An element's sites are numbered as they come in the structure.", "The remaining notes are on the crystal's structure and ground state.", "In our tests on oxides, the gap in r²SCAN with a U missed measured ones by 0.5 eV on average, and was about as often too wide as too narrow.", "r²SCAN+U can choose the wrong magnetic order, or give one to a crystal that really has none."], "caution": "Some of these results are doubtful; see the notes after them.", "values": {"anisotropy_constant_MJ_per_m3": -0.022, "anisotropy_energy_meV_per_magnetic_atom": -0.022, "easy_plane_at_right_angles_to": "c", "direction_is_clear_of_the_known_error": false, "orbital_moments_μB": {"spins along c": {"Fe": 0.018}, "spins along [110]": {"Fe": 0.017}}}, "structure": {"cell": {"a": 3.942, "c": 21.156}, "sites": [["Sr", "2a", 0, 0, 0], ["Sr", "2a", 0, 0, 0.1647], ["Sr", "2a", 0, 0, 0.3718], ["Fe", "2a", 0, 0, 0.5752], ["Sb", "2a", 0, 0, 0.7806], ["O", "2a", 0, 0, 0.4826], ["O", "2a", 0, 0, 0.6905], ["O", "2a", 0, 0, 0.8748], ["O", "4b", 0, 0.5, 0.085], ["O", "4b", 0, 0.5, 0.2858]], "relaxed_in": "r²SCAN+U (U = 2.5 eV on Fe)", "starting_structure": "a calculated one, made by putting other elements into a structure from the Materials Project or the Crystallography Open Database and relaxing it with the learned potential PET-OMat"}, "ground_state": {"method": "r²SCAN+U", "program": "dft", "energy_above_hull_meV_per_atom": 36, "magnetic_order": "antiferromagnetic"}, "notes_on_the_results": {"notes": ["Spin–orbit coupling is added to the collinear state by second variation. In r²SCAN the spin moments within atomic spheres are Fe ±3.73, O1 ±0.16 μB. This calculation leaves out the U, so its moments and gap differ from the ground state's. Without spin–orbit coupling, and on a rough k-mesh, the gap is about 1.2 eV.", "The spins come out lying in the plane at right angles to c. Along c they cost 0.0224 meV per magnetic atom more, so K = −0.0218 MJ/m³. K is less than semilocal functionals usually miss by in an insulator, so which direction is easier isn't settled. The order has less symmetry than the crystal, and this is for the domain whose spins are reversed by the shortest step along [1 −1 1] and kept by that along [111].", "In meV per magnetic atom, the energy along [110] less that along c is made of −0.066 from spin–orbit coupling in second variation and +0.043 from the dipolar fields between the atoms (without a sample's shape). Half the change in each element's spin–orbit energy is Sr +0.010, Fe −0.083, Sb +0.000, O +0.004. That splits what two elements cause together equally between them, and would add up to the first part if second order were exact.", "Orbital moments are means over a site's atoms, projected on orthogonalised (Löwdin) atomic orbitals, in second variation, and positive where parallel to the atom's spin.", "The dipolar part is summed over the spin density of the run without spin–orbit coupling. It leaves out each atom's field on itself, taking an atom to be all the points that lie nearest to it. With touching spheres as the atoms, it would be +0.054 meV per magnetic atom, in place of +0.043.", "In its projected form, r²SCAN sees the spin density only along the direction that is being tested, so a tilt of the spins away from that direction has no exchange field.", "The finest k-mesh has 256 points, with a smearing of 0.05 eV. The directions are compared by their free energies at that smearing. The PAW data and the cutoff, of 594 eV, are the defaults of the DFT code."]}, "run_times": {"this_property": ["r²SCAN single point (24 atoms, 32 k-points, spin-polarised): 18 s on 4 vCPUs (Intel Xeon).", "NumPy and SciPy, dipolar sum over the spin density: 14 s on 4 vCPUs (Intel Xeon).", "r²SCAN single point with force-theorem magnetic anisotropy, continued from the converged state, 2 runs (24 atoms, 32 k-points, spin-polarised): 99 s and 5.3 min (256-point k-mesh for the non-self-consistent bands) on 4 vCPUs (Intel Xeon).", "Together these used 30 vCPU-minutes."]}}